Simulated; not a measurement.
{"formula": "Cu2MnTiS4", "space_group": "I-42m", "property": "Bader charges", "method": {"name": "r²SCAN, with Bader's analysis of the density", "program": "our DFT code", "known_error": "In our tests on over 100 crystals, our DFT code's and VASP's mean charges of an element differed by 0.01 e in the median, and by about 0.3 e at most, in perchlorates, where our DFT code's match a calculation with all the electrons."}, "notes": ["A Bader charge is not an oxidation state: in a salt it's usually smaller, and in an alloy it also counts how the atoms share the space.", "Our own script averages the atoms' charges, and gives any maximum of the density on a bond between two like atoms of a non-metal or metalloid to those atoms.", "The remaining notes are on the crystal's structure and ground state.", "r²SCAN can choose the wrong magnetic order, or give one to a crystal that really has none."], "caution": "The crystal's structure or ground state is in some doubt; see the notes after the results.", "values": {"mean_charges_e": {"Cu": 0.58, "Mn": 1.23, "Ti": 1.77, "S": -1.04}, "mean_basin_volumes_Å3": {"Cu": 13.6, "Mn": 13.5, "Ti": 10.6, "S": 25.7}}, "structure": {"cell": {"a": 5.406, "c": 10.54}, "sites": [["Cu", "4d", 0, 0.5, 0.25], ["Mn", "2a", 0, 0, 0], ["Ti", "2b", 0, 0, 0.5], ["S", "8i", 0.2414, 0.2414, 0.3708]], "relaxed_in": "r²SCAN", "starting_structure": "a calculated one from the Alexandria database"}, "ground_state": {"method": "r²SCAN", "program": "our DFT code", "energy_above_hull_meV_per_atom": 36, "magnetic_order": "antiferromagnetic"}, "notes_on_the_results": {"notes": ["The remaining notes are on the crystal's structure and ground state.", "Without a U, the gap in r²SCAN of a compound with moments on an open d shell can be several times too narrow."]}, "run_times": {"this_property": ["Our DFT code, r²SCAN single point with Bader charges (16 atoms, 128 k-points, spin-polarised): 28 s on 16 vCPUs (AMD EPYC)."]}}